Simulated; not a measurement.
{"property": "hyperfine couplings of a paramagnetic defect, as ESR and ENDOR would see them", "host": "diamond", "formula": "C", "defect": "Li on a site of C", "symbol": "Li_C", "charge": 0, "spin_S": "3/2", "method": "Every coupling is calculated by DFT, and not measured, in the plane-wave PAW program VASP 6.6.1 (a patched build), with the tensors as in Szász, Hornos, Marsman and Gali (Phys. Rev. B 88, 075202). Each is under its method's name: the screened hybrid HSE06; DD-PBE0, an unscreened hybrid with a share of 1/ε∞ = 0.173 of exact exchange (with ε∞ from r²SCAN in our DFT code); the meta-GGA r²SCAN; or the GGA PBEsol. With less exact exchange a trapped carrier tends to spread further. The cell has 216 sites, on r²SCAN's lattice from our DFT code, with the Γ point alone, a cutoff of 435 eV and the PAW files C and Li_sv_GW. The starting structure and the spin came from an earlier search over sites, shapes and spins, in r²SCAN and HSE06 in our DFT code. HSE06 relaxed it at that spin, aiming at forces under 0.05 eV/Å. Each method was then made self-consistent at that one structure and spin, from HSE06's orbitals. The contact term includes VASP's perturbative term for the core's polarisation at C, which VASP finds with a GGA's potential in every method. The calculation is scalar-relativistic, with no spin–orbit coupling, and so has no g shift and no orbital term. It has no vibrations either. Nuclear spins, moments and abundances are from EasySpin's table, after Stone (IAEA INDC(NDS)-0658 and 0650).", "lab_check": "For nuclei other than transition-metal guests' own, the method passed its check against 73 measured couplings of 45 centres: HSE06's median error in a coupling's size was 7%, with 65 within 30%. DD-PBE0's was 7%, r²SCAN's 10% and PBEsol's 19%. HSE06's median error in 16 measured quadrupole couplings' sizes was 8%, and 58 of 71 centres had the point group of their source's model. Signs weren't checked, and many of the measured values were read from abstracts or from others' tables. Another 8 measured centres have no finished calculation.", "known_error": "In tests in HSE06 on a few centres, the largest coupling of the atom with the most spin changed by up to 7% in a cell twice as large (5 centres, in SiC, AlN, Si₃N₄ and HfO₂), by up to 3% with a higher cutoff and finer grids (9 centres), and by under 1% when relaxed further (10). In the first two of those tests, weaker couplings changed by up to 11% and 6%. All of those were at the Γ point. For five more centres in smaller cells of InGaZnO₄, In₂O₃ and ZnO, three of them at a mean-value point, the higher cutoff and finer grids changed none by over 4%. In narrower gaps the spin reaches further, and the errors are larger: for Se⁺ in Si, in PBEsol, 512 sites on a mesh changed the nearest Si's coupling by about 20%, and a weaker one by over a factor of two. Each PAW file was tested on a few small radicals or free ions, against all-electron X2C in PySCF in the same functional, with the coupling's operator by our own code. Each isotope below has VASP's error in a for the worst test with s-like spin, and for the worst with pure p or d spin, whose a comes from polarisation alone, where there was such a test. Those errors are percentages of the all-electron HSE06 value, and a positive one lies on the side away from zero. With p or d spin, much of r²SCAN's and PBEsol's difference from HSE06 in a is this error in the core's treatment, so b and the atoms' spins compare the functionals more fairly. The field gradients weren't tested in that way. Quadrupole couplings of B, Zn, Ga, Ge and In may be somewhat off. Searching 47 defects again, with three times the random moves, found a state that was over 0.1 eV lower at 5 of their 154 stable charges (3%), all in oxides.", "definitions": "Couplings are for H = S·A·I, with the state's whole spin S, and include the sign of the isotope's magnetic moment. The isotropic part a is the contact term. The axial part b is half of the dipolar principal value of largest size, so an axial tensor has a + 2b along its axis and a − b across it. At g = 2, 28.0 MHz splits a line by 1 mT. Vzz is the electric field gradient's principal value of largest size, and η is |Vxx − Vyy|/|Vzz|. In the methods other than HSE06, b and Vzz are from the principal values whose axes lie nearest to HSE06's. An atom's spin is the net spin, in electrons, of all the space that is nearer to it than to any other atom, so a vacancy's is shared among its neighbours. The parts by angular momentum are those within its PAW sphere, which misses much of a diffuse orbital and can take in some of a neighbour's. Places are in Å from the defect's middle. They and the axes are in the Cartesian frame of the primitive cell below. A small v is a vacancy.", "notes": ["Another state, with Sz = 1/2, was relaxed too, and in HSE06 lies 0.08 eV above this one. That one has opposed spins, and so is a mixture of spin states, whose own energies usually lie further apart.", "The quadrupole coupling of Li may be somewhat too large. "], "structure_in_HSE06": {"in_words": "One Li lies on a 4-fold site of C, with 4 C at 1.74 to 1.78 Å.", "atoms_as_element_x_y_z_spin": ["Li 0.00 0.00 0.00 0.32", "C 1.00 -1.00 -1.00 0.53", "C -1.07 1.06 -0.95 0.44", "C -1.07 -0.95 1.07 0.44", "C 0.95 1.07 1.07 0.44"]}, "spin_on_all_atoms_by_element": {"HSE06": {"C": 2.68, "Li": 0.32}, "DD-PBE0": {"C": 2.69, "Li": 0.31}, "r²SCAN": {"C": 2.7, "Li": 0.3}, "PBEsol": {"C": 2.7, "Li": 0.3}}, "isotopes": {"⁷Li": {"I": "3/2", "γ/2π_MHz/T": 16.548, "Q_barn": -0.04, "natural_abundance_percent": 92.41, "tests_on_radicals": {"with s-like spin": {"all_electron_a_in_HSE06_MHz": 385, "VASP's_error_percent": {"HSE06": -5, "r²SCAN": -7, "PBEsol": -4}}}}, "¹³C": {"I": "1/2", "γ/2π_MHz/T": 10.708, "natural_abundance_percent": 1.07, "tests_on_radicals": {"with s-like spin": {"all_electron_a_in_HSE06_MHz": 288, "VASP's_error_percent": {"HSE06": 1, "r²SCAN": 9, "PBEsol": 5}}, "with pure p spin": {"all_electron_a_in_HSE06_MHz": 83.2, "VASP's_error_percent": {"HSE06": 5, "r²SCAN": 40, "PBEsol": 19}}, "VASP's_error_in_b_in_HSE06_percent": 3}}}, "about_the_shells": "No symmetry was imposed on the runs. The approximate point group has those of the crystal's operations that keep the nearby atoms within 0.07 Å (0.2 Å in a flexible network, if its bonds match), and the main spins and their couplings within 15%, in HSE06 or on a mesh if one was run. Spins and tensors are averaged over it, since the supercell and its k-point often have less symmetry than the defect. Where they split like nuclei by more than that, the group found is too low. A shell is the nuclei of one element that lie about as far from the defect's middle and whose principal values match within about 5% of the largest, by symmetry or by chance. Its values are their mean, and its place, neighbours and axis are those of one of them. Only the defect's own atoms, those with the most spin and the most strongly coupled are given, and none that lies nearly as close to the defect's image in the next cell. The values are for one frozen structure, whose spin can be gathered on fewer atoms than ESR finds. A real centre that hops or tunnels between like distortions shows their average, and one on another of the host's sites may differ.", "approximate_point_group": "C3v", "shells": [{"nucleus": "⁷Li", "count": 1, "role": "the defect's own", "place_Å": "0.00 0.00 0.00", "from_the_nearest_atom_with_the_most_spin_Å": 1.74, "neighbours": "4 C at 1.74 to 1.78 Å", "spin_on_each_atom": {"HSE06": 0.316, "DD-PBE0": 0.313, "r²SCAN": 0.301, "PBEsol": 0.3}, "spin_in_its_sphere_in_HSE06": {"s": 0.001, "p": 0.1, "d": 0.002}, "isotropic_a_MHz": {"HSE06": -4.74, "DD-PBE0": -4.97, "PBEsol": -7.68}, "axial_b_MHz": {"HSE06": 0.63, "DD-PBE0": 0.6, "r²SCAN": 0.62, "PBEsol": 0.51}, "principal_values_in_HSE06_MHz": [-5.36, -5.36, -3.48], "axis_of_b_in_HSE06": "0.58 -0.58 -0.58", "quadrupole_coupling_eQVzz/h_MHz": {"HSE06": 0.0, "DD-PBE0": 0.0, "r²SCAN": 0.0, "PBEsol": 0.01}}, {"nucleus": "¹³C", "count": 1, "role": "the one with the most spin in HSE06", "place_Å": "1.00 -1.00 -1.00", "neighbours": "3 C at 1.48 Å and 1 Li at 1.74 Å", "spin_on_each_atom": {"HSE06": 0.528, "DD-PBE0": 0.51, "r²SCAN": 0.524, "PBEsol": 0.447}, "spin_in_its_sphere_in_HSE06": {"s": 0.025, "p": 0.357}, "isotropic_a_MHz": {"HSE06": 30.0, "DD-PBE0": 26.3, "r²SCAN": 41.1, "PBEsol": 17.6}, "core's_part_of_a_in_HSE06_MHz": -26.0, "axial_b_MHz": {"HSE06": 22.2, "DD-PBE0": 21.5, "r²SCAN": 22.8, "PBEsol": 18.7}, "principal_values_in_HSE06_MHz": [74.4, 7.83, 7.83], "axis_of_b_in_HSE06": "0.58 -0.58 -0.58"}, {"nucleus": "¹³C", "count": 3, "place_Å": "0.95 1.07 1.07", "from_the_nearest_atom_with_the_most_spin_Å": 2.93, "neighbours": "3 C at 1.49 Å and 1 Li at 1.78 Å", "spin_on_each_atom": {"HSE06": 0.44, "DD-PBE0": 0.43, "r²SCAN": 0.428, "PBEsol": 0.396}, "spin_in_its_sphere_in_HSE06": {"s": 0.024, "p": 0.29}, "isotropic_a_MHz": {"HSE06": 35.3, "DD-PBE0": 32.2, "r²SCAN": 40.2, "PBEsol": 24.5}, "core's_part_of_a_in_HSE06_MHz": -20.7, "axial_b_MHz": {"HSE06": 18.0, "DD-PBE0": 17.7, "r²SCAN": 18.1, "PBEsol": 16.0}, "principal_values_in_HSE06_MHz": [71.4, 17.3, 17.3], "axis_of_b_in_HSE06": "0.59 0.57 0.57"}, {"nucleus": "¹³C", "count": 3, "place_Å": "2.65 -0.84 -2.64", "from_the_nearest_atom_with_the_most_spin_Å": 2.33, "neighbours": "4 C at 1.53 to 1.55 Å", "spin_on_each_atom": {"HSE06": 0.044, "DD-PBE0": 0.044, "r²SCAN": 0.046, "PBEsol": 0.044}, "spin_in_its_sphere_in_HSE06": {"s": 0.005, "p": 0.029}, "isotropic_a_MHz": {"HSE06": 11.2, "DD-PBE0": 10.8, "r²SCAN": 12.4, "PBEsol": 9.55}, "core's_part_of_a_in_HSE06_MHz": -1.93, "axial_b_MHz": {"HSE06": 2.08, "DD-PBE0": 2.07, "r²SCAN": 2.15, "PBEsol": 1.98}, "principal_values_in_HSE06_MHz": [15.4, 9.19, 9.09], "axis_of_b_in_HSE06": "0.62 -0.48 -0.62"}, {"nucleus": "¹³C", "count": 6, "place_Å": "-2.74 -2.64 0.94", "from_the_nearest_atom_with_the_most_spin_Å": 4.52, "neighbours": "4 C at 1.53 to 1.55 Å", "spin_on_each_atom": {"HSE06": 0.036, "DD-PBE0": 0.036, "r²SCAN": 0.038, "PBEsol": 0.037}, "spin_in_its_sphere_in_HSE06": {"s": 0.004, "p": 0.024}, "isotropic_a_MHz": {"HSE06": 8.81, "DD-PBE0": 8.59, "r²SCAN": 9.71, "PBEsol": 7.96}, "core's_part_of_a_in_HSE06_MHz": -1.61, "axial_b_MHz": {"HSE06": 1.72, "DD-PBE0": 1.73, "r²SCAN": 1.81, "PBEsol": 1.71}, "principal_values_in_HSE06_MHz": [12.3, 7.13, 7.06], "axis_of_b_in_HSE06": "0.62 0.62 -0.48"}, {"nucleus": "¹³C", "count": 3, "place_Å": "-2.74 2.74 -0.84", "from_the_nearest_atom_with_the_most_spin_Å": 5.3, "neighbours": "4 C at 1.53 to 1.55 Å", "spin_on_each_atom": {"HSE06": 0.034, "DD-PBE0": 0.034, "r²SCAN": 0.036, "PBEsol": 0.035}, "spin_in_its_sphere_in_HSE06": {"s": 0.004, "p": 0.023}, "isotropic_a_MHz": {"HSE06": 8.25, "DD-PBE0": 8.07, "r²SCAN": 9.16, "PBEsol": 7.52}, "core's_part_of_a_in_HSE06_MHz": -1.54, "axial_b_MHz": {"HSE06": 1.63, "DD-PBE0": 1.64, "r²SCAN": 1.72, "PBEsol": 1.64}, "principal_values_in_HSE06_MHz": [11.5, 6.67, 6.57], "axis_of_b_in_HSE06": "0.62 -0.62 0.48"}, {"nucleus": "¹³C", "count": 3, "place_Å": "1.75 -1.75 0.04", "from_the_nearest_atom_with_the_most_spin_Å": 1.48, "neighbours": "4 C at 1.48 to 1.55 Å", "spin_on_each_atom": {"HSE06": 0.007, "DD-PBE0": 0.009, "r²SCAN": 0.005, "PBEsol": 0.016}, "spin_in_its_sphere_in_HSE06": {"s": -0.003, "p": -0.004}, "isotropic_a_MHz": {"HSE06": -6.21, "DD-PBE0": -5.57, "r²SCAN": -5.45, "PBEsol": -4.19}, "core's_part_of_a_in_HSE06_MHz": 0.09, "axial_b_MHz": {"HSE06": 0.97, "DD-PBE0": 0.99, "r²SCAN": 1.02, "PBEsol": 1.01}, "principal_values_in_HSE06_MHz": [-7.57, -6.78, -4.27], "axis_of_b_in_HSE06": "-0.70 0.70 -0.10"}, {"nucleus": "¹³C", "count": 3, "place_Å": "-0.04 1.84 1.84", "from_the_nearest_atom_with_the_most_spin_Å": 4.16, "neighbours": "4 C at 1.49 to 1.55 Å", "spin_on_each_atom": {"HSE06": 0.004, "DD-PBE0": 0.006, "r²SCAN": 0.003, "PBEsol": 0.013}, "spin_in_its_sphere_in_HSE06": {"s": -0.002, "p": -0.003}, "isotropic_a_MHz": {"HSE06": -4.58, "DD-PBE0": -4.15, "r²SCAN": -4.09, "PBEsol": -3.23}, "core's_part_of_a_in_HSE06_MHz": 0.07, "axial_b_MHz": {"HSE06": 0.83, "DD-PBE0": 0.85, "r²SCAN": 0.89, "PBEsol": 0.9}, "principal_values_in_HSE06_MHz": [-5.68, -5.13, -2.92], "axis_of_b_in_HSE06": "-0.10 0.70 0.70"}], "zero_field_splitting": {"about": "It's for H = D(Sz² − S(S+1)/3) + E(Sx² − Sy²), and has only the electrons' magnetic dipole interaction, in one spin-polarised determinant. That leaves out spin–orbit coupling, which matters beside heavier atoms, or where two spins share one atom or a diatomic. It isn't corrected for spin contamination, which can change it by tens of per cent. A D or an E under about 150 MHz can be wholly the supercell's, and where E is near D/3, D's sign means little. Unless symmetry makes it zero, a small E beside a large D is rough, and is given only as a bound. It missed its check against 8 measured centres in diamond, SiC and h-BN: HSE06's median error in D's size was 42%, with 6 too large, and PBEsol's was 23%.", "D_MHz": {"HSE06": -413, "DD-PBE0": -357, "r²SCAN": -432, "PBEsol": -212}, "size_of_E_MHz": {"HSE06": 0, "DD-PBE0": 0, "r²SCAN": 0, "PBEsol": 0}, "axis_in_HSE06": "-0.58 0.58 0.58"}, "agreement_between_methods": {"about": "Each is against HSE06. The overlap is 1 − Σ|s − s′|/Σ(|s| + |s′|) over all atoms, and is 1 where their spins are the same. The counts and the mean are over the shells above that have a principal value of 5 MHz or more in HSE06, and the mean is of the changes' sizes, in the principal value whose axis lies nearest to that of HSE06's largest.", "DD-PBE0": {"overlap_of_the_atoms'_spins": 0.98, "shells_with_the_same_sign_of_a": "8 of 8", "same_strongest_shell": true, "mean_change_in_the_largest_principal_value_percent": 5}, "r²SCAN": {"overlap_of_the_atoms'_spins": 0.98, "shells_with_the_same_sign_of_a": "7 of 7", "same_strongest_shell": true, "mean_change_in_the_largest_principal_value_percent": 10}, "PBEsol": {"overlap_of_the_atoms'_spins": 0.92, "shells_with_the_same_sign_of_a": "8 of 8", "same_strongest_shell": false, "mean_change_in_the_largest_principal_value_percent": 21}}, "host_crystal": {"space_group": "Fd-3m", "primitive_cell_Å": ["0.0000 1.7799 -1.7799", "-1.7799 -1.7799 0.0000", "0.0000 1.7799 1.7799"], "supercell_matrix": [[-3, 0, 3], [-3, 0, -3], [-3, -6, -3]], "nearest_image_Å": 10.7}, "run_times": ["a rough start in PBEsol or PBEsol+U, an HSE06 relaxation, and the couplings in HSE06 and then in the three other methods, in VASP (216 atoms): 8,822 s on 16 vCPUs (AMD EPYC).", "a rough start in PBEsol or PBEsol+U and an HSE06 relaxation of the other state, in VASP (216 atoms): 1,159 s on 16 vCPUs (Intel Xeon)."]}